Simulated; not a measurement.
{"guest": "Ag", "face": "Al₃Ta(110)", "about": "Ag in place of Al, from the face inwards. That bears on whether it gathers at the face of a growing film of Al3Ta, or is buried in it. The face was cut from the crystal with a = 3.85, c = 8.55 Å, with Al outermost.", "method": "Plane-wave PAW DFT in VASP 6.6.1, with its usual datasets at 450 eV. rev-vdW-DF2 made the structures, from the proposals of the learned potential PET-MAD. RPBE, BEEF-vdW and r²SCAN+rVV10 are single points on those, with all lengths scaled to each one's own lattice. The face is an ideal one, in a small cell with no other defect, and energies are electronic unless they say otherwise. The slab is Al42Ta12, 10.8 Å thick with its lowest 18 atoms held, in a cell of 0.70 nm² by 24.4 Å. Its k-mesh is 3×3 for structures and 4×4 shifted for energies, which are extrapolated from a Gaussian smearing of 0.2 eV, and have a dipole correction. The slab's runs have no spin, and each state was tested for a magnet from one start in rev-vdW-DF2. Against rev-vdW-DF2's, lengths are +0.9% in RPBE, +0.2% in BEEF-vdW, -0.5% in r²SCAN+rVV10. The guest is counted from solid Ag, and the atom that it replaces from solid Al, which needn't be in equilibrium with this compound.", "search": "One Al atom was replaced in each of 4 of its planes, which belong to 2 unlike sublattices. Energies are compared within each. At each site, PET-MAD relaxed 32 starts up to 1.5 Å off the site, and DFT the lowest one or two that stayed within 2.4 Å of it and left the other atoms on theirs. Any structure in which whole planes of the film had slid was set aside, even if lower, since these values are for the unfaulted film. The guest may be lower between the atoms, on top of the face, or where a neighbour has filled the site, none of which is sought here, and nor is any barrier.", "known_errors": ["Our check against measurements, mostly quoted ones, had only lone atoms in pure metals, with no halogen and only two on a lattice site. It added the interstitials' zero-point energies. For the deepest H's energy against the enthalpy of solution in the bulk, in 14 cases (H), rev-vdW-DF2 was off by a mean 0.11 eV (24% of their mean size), and by 21% in the changes between them, which met our mark. The first figure is 42% in RPBE, 52% in BEEF-vdW and 23% in r²SCAN+rVV10. For the face's state against the deepest, beside the enthalpy of segregation, in 15 cases (C, S, Si and H), rev-vdW-DF2 was off by a mean 0.29 eV (23% of their mean size), and by 56% in the changes between them, which missed our mark. The first figure is 25% in RPBE, 25% in BEEF-vdW and 30% in r²SCAN+rVV10. Those on a lattice site were off by 0.70 eV (50%) and 0.75 eV (79%), against measurements that we had marked beforehand as weak.", "In random samples, the differences between a case's states and tops moved by a mean 0.01 eV (1% of their mean size) and at most 0.10 eV, in 174 cases, with two more k-points each way in rev-vdW-DF2. Lone atoms' formation energies then moved by a mean 0.01 eV (1% of their mean size) and at most 0.14 eV, in 171 cases. The Bader charges' grid wasn't tested.", "Our DFT code, a second code with its own datasets, differed on the energies between states and tops by a mean 0.02 eV (1% of their mean size) and at most 0.14 eV, in 122 cases, and in r²SCAN+rVV10 by a mean 0.02 eV (1% of their mean size) and at most 0.15 eV, in 122 cases. It didn't repeat the formation energies.", "On lattice sites, a larger slab moved those differences in rev-vdW-DF2 by a mean 0.11 eV (13% of their mean size) and at most 0.53 eV, in 18 cases, and the formation energies by a mean 0.09 eV (5% of their mean size) and at most 0.59 eV, in 20 cases.", "Between the atoms, a larger slab moved those differences in rev-vdW-DF2 by a mean 0.08 eV (4% of their mean size) and at most 0.37 eV, in 9 cases, and the formation energies by a mean 0.05 eV (4% of their mean size) and at most 0.20 eV, in 9 cases.", "With three times the starts, on the same potential, 1 of 119 states and 1 of 15 tops were new or over 0.05 eV lower."], "sites": [{"site_under_the_outermost_atoms_Å": 0.0, "sublattice": "A", "the_guest_lies": "in the site", "formation_energy_eV": {"rev-vdW-DF2": 0.5, "RPBE": 0.4, "BEEF-vdW": 0.52, "r²SCAN+rVV10": 0.7, "range": "0.30 eV, 57% of their mean size", "signs": "agree"}, "energy_over_that_at_5.3_Å_eV": {"rev-vdW-DF2": -0.42, "RPBE": -0.6, "BEEF-vdW": -0.65, "r²SCAN+rVV10": -0.45, "range": "0.23 eV, 43% of their mean size", "signs": "agree"}, "in_rev-vdW-DF2": {"move_off_the_site_Å": 0.14, "height_over_the_clean_face's_outermost_atoms_Å": 0.14, "nearest_neighbours_Å": {"Al": [2.68, 2.68, 2.71, 2.76, 2.76], "Ta": [2.96, 2.96]}, "bader_charge_e": -0.93, "largest_move_of_a_film_atom_Å": 0.07, "it_and_its_neighbours_Å": "Ag 0.00 0.00 0.14; Al -0.05 2.68 0.02; Al 0.05 -2.68 0.02; Al 0.00 0.00 -2.57; Al -2.10 -1.35 -1.05; Al 2.10 1.34 -1.05; Ta -2.19 1.40 -1.28; Ta 2.19 -1.40 -1.28"}}, {"site_under_the_outermost_atoms_Å": 1.1, "sublattice": "B", "the_guest_lies": "in the site", "formation_energy_eV": {"rev-vdW-DF2": 1.01, "RPBE": 1.02, "BEEF-vdW": 1.18, "r²SCAN+rVV10": 1.24, "range": "0.23 eV, 21% of their mean size", "signs": "agree"}, "energy_over_that_at_4.0_Å_eV": {"rev-vdW-DF2": -0.26, "RPBE": -0.3, "BEEF-vdW": -0.3, "r²SCAN+rVV10": -0.27, "range": "0.04 eV, 14% of their mean size", "signs": "agree"}, "in_rev-vdW-DF2": {"move_off_the_site_Å": 0.25, "height_over_the_clean_face's_outermost_atoms_Å": -0.81, "nearest_neighbours_Å": {"Al": [2.64, 2.64, 2.64, 2.64, 3.11, 3.11, 3.11, 3.11], "Ta": [2.84, 2.84, 3.21]}, "bader_charge_e": -1.17, "largest_move_of_a_film_atom_Å": 0.09, "it_and_its_neighbours_Å": "Ag 0.00 0.00 -0.81; Al 2.11 1.37 0.00; Al 2.11 -1.37 0.00; Al -2.11 -1.37 0.00; Al -2.11 1.37 0.00; Ta 0.00 2.80 -1.25; Ta 0.00 -2.80 -1.25; Al -2.11 1.36 -2.64; Al -2.11 -1.36 -2.64; Al 2.11 1.36 -2.64; Al 2.11 -1.36 -2.64; Ta 0.00 0.00 -4.01"}}, {"site_under_the_outermost_atoms_Å": 4.0, "sublattice": "B", "the_guest_lies": "in the site", "formation_energy_eV": {"rev-vdW-DF2": 1.26, "RPBE": 1.32, "BEEF-vdW": 1.48, "r²SCAN+rVV10": 1.51, "range": "0.25 eV, 18% of their mean size", "signs": "agree"}, "in_rev-vdW-DF2": {"move_off_the_site_Å": 0.07, "height_over_the_clean_face's_outermost_atoms_Å": -3.9, "nearest_neighbours_Å": {"Ta": [2.8, 2.8, 2.8, 2.84], "Al": [2.81, 2.81, 2.81, 2.81, 2.88, 2.88, 2.89, 2.89]}, "bader_charge_e": -1.03, "largest_move_of_a_film_atom_Å": 0.16, "it_and_its_neighbours_Å": "Ag 0.00 0.00 -3.90; Ta 0.00 0.00 -1.10; Ta 0.00 2.80 -3.97; Ta 0.00 -2.80 -3.97; Al 2.10 -1.36 -2.63; Al 2.10 1.36 -2.63; Al -2.11 1.36 -2.63; Al -2.11 -1.36 -2.63; Ta 0.00 0.00 -6.74; Al 2.10 -1.35 -5.33; Al 2.10 1.36 -5.33; Al -2.11 -1.35 -5.33; Al -2.11 1.36 -5.33"}}, {"site_under_the_outermost_atoms_Å": 5.3, "sublattice": "A", "the_guest_lies": "in the site", "formation_energy_eV": {"rev-vdW-DF2": 0.91, "RPBE": 1.0, "BEEF-vdW": 1.17, "r²SCAN+rVV10": 1.15, "range": "0.26 eV, 25% of their mean size", "signs": "agree"}, "in_rev-vdW-DF2": {"move_off_the_site_Å": 0.01, "height_over_the_clean_face's_outermost_atoms_Å": -5.35, "nearest_neighbours_Å": {"Al": [2.68, 2.7, 2.7, 2.71, 2.81, 2.81, 2.83, 2.83], "Ta": [2.92, 2.92, 2.95, 2.95]}, "bader_charge_e": -1.33, "largest_move_of_a_film_atom_Å": 0.07, "it_and_its_neighbours_Å": "Ag 0.00 0.00 -5.35; Al 0.00 0.00 -2.67; Al 0.00 2.70 -5.34; Al 0.00 -2.70 -5.34; Al 0.00 0.00 -8.07; Al 2.09 -1.34 -6.67; Al -2.09 1.34 -6.67; Al -2.09 -1.34 -3.99; Al 2.09 1.34 -3.99; Ta -2.18 -1.39 -6.71; Ta 2.18 1.40 -6.71; Ta 2.18 -1.39 -3.94; Ta -2.18 1.39 -3.94"}}], "run_times": ["rev-vdW-DF2 single points on a crystal at several volumes in VASP, 3 runs (1 to 4 atoms): 347 to 444 s each on 16 vCPUs (AMD EPYC).", "RPBE single points on a crystal at several volumes in VASP, 3 runs (1 to 4 atoms): 19 to 73 s each on 16 vCPUs (AMD EPYC).", "BEEF-vdW single points on a crystal at several volumes in VASP, 3 runs (1 to 4 atoms): 347 to 571 s each on 16 vCPUs (AMD EPYC).", "r²SCAN+rVV10 single points on a crystal at several volumes in VASP, 3 runs (1 to 4 atoms): 100 to 232 s each on 16 vCPUs (AMD EPYC).", "a search with the learned potential PET-MAD, 5 runs (54 atoms): 31 to 46 s each on 16 vCPUs (AMD EPYC, Intel Xeon).", "rev-vdW-DF2 relaxation of a slab in VASP, with the learned potential PET-MAD choosing the steps, 7 runs (54 atoms): 329 to 975 s each on 16 vCPUs (AMD EPYC, Intel Xeon).", "rev-vdW-DF2 single point on a slab in VASP, with Bader's charges by critic2, 5 runs (54 atoms): 255 to 419 s each on 16 vCPUs (AMD EPYC, Intel Xeon).", "RPBE, BEEF-vdW and r²SCAN+rVV10 single points on a slab in VASP, 5 runs (54 atoms): 1,260 to 1,887 s each on 16 vCPUs (AMD EPYC).", "rev-vdW-DF2 test for spin in VASP, 5 runs (54 atoms): 678 to 1,060 s each on 16 vCPUs (AMD EPYC)."]}